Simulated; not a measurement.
{"formula": "MgCuAu6", "space_group": "P4/mmm", "property": "plasma frequency and Fermi velocity", "method": {"name": "r²SCAN", "program": "The DFT code and BoltzTraP2 26.3.1", "known_error": "In our tests on 28 metals, its plasma frequencies missed the measured ones by 13% in the median and were mostly too high, most of all in the magnets Fe and FeSn, at 1.7 and 2.6 times the measured."}, "notes": ["BoltzTraP2 interpolated the bands from 918 irreducible k-points. The sums over the Fermi surface are at 300 K, without spin–orbit coupling. The plasma frequency is Drude's, unscreened. All electrons are taken to have one mean free path λ, which isn't calculated. Correlations that make electrons heavier are left out."], "structure": {"cell": {"a": 4.048, "c": 8.145}, "sites": [["Mg", "1a", 0, 0, 0], ["Cu", "1b", 0, 0, 0.5], ["Au", "1c", 0.5, 0.5, 0], ["Au", "1d", 0.5, 0.5, 0.5], ["Au", "4i", 0, 0.5, 0.2548]], "relaxed_in": "r²SCAN", "starting_structure": "a calculated one from the Alexandria database"}, "values": {"plasma_frequency_eV": 7.4, "rms_fermi_velocity_1e5_m_per_s": 11.0, "resistivity_times_mean_free_path_1e-16_ohm_m2": 10.2, "lowest_plasma_frequency_eV": 7.4, "highest_plasma_frequency_eV": 7.42, "resistivity_times_mean_free_path_along_best_axis_1e-16_ohm_m2": 10.2, "resistivity_times_mean_free_path_along_worst_axis_1e-16_ohm_m2": 10.2}, "ground_state": {"method": "r²SCAN", "program": "dft", "energy_above_hull_meV_per_atom": 18, "magnetic_order": "none"}, "notes_on_the_results": {"notes": ["The plasma frequency is 7.40 eV in the ab plane and 7.42 along c, with a root mean square of 7.40. On their own k-mesh, these sums have 0.29 states per eV and atom at the Fermi level."]}, "run_times": {"this_property": ["r²SCAN single point with band energies, 2 runs (8 atoms, 384 k-points): 16 s (bands at 65 k-points) and 21 s (bands at 160 k-points) on 4 vCPUs (AMD EPYC).", "r²SCAN single point with band energies, 5 runs (8 atoms, 384 k-points): from 10 s (bands at 369 k-points) to 19 s (bands at 918 k-points) on 16 vCPUs (AMD EPYC), summing to 78 s.", "BoltzTraP2, band interpolation and Boltzmann transport, 4 runs (8 atoms, 6 bands): from 12 s (65 irreducible k-points) to 15 s (918 irreducible k-points) on 4 vCPUs (AMD EPYC), summing to 55 s.", "Together these used 27 vCPU-minutes."]}}